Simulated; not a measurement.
{"formula": "Ba2Pt6SbP", "space_group": "C2/m", "property": "plasma frequency and Fermi velocity", "method": {"name": "r²SCAN", "program": "The DFT code and BoltzTraP2 26.3.1", "known_error": "In our tests on 28 metals, its plasma frequencies missed the measured ones by 13% in the median and were mostly too high, most of all in the magnets Fe and FeSn, at 1.7 and 2.6 times the measured."}, "notes": ["BoltzTraP2 interpolated the bands from 280 irreducible k-points. The sums over the Fermi surface are at 300 K, without spin–orbit coupling. The plasma frequency is Drude's, unscreened. All electrons are taken to have one mean free path λ, which isn't calculated. Correlations that make electrons heavier are left out."], "values": {"plasma_frequency_eV": 3.44, "rms_fermi_velocity_1e5_m_per_s": 5.25, "resistivity_times_mean_free_path_1e-16_ohm_m2": 23.1, "lowest_plasma_frequency_eV": 3.19, "highest_plasma_frequency_eV": 3.57, "resistivity_times_mean_free_path_along_best_axis_1e-16_ohm_m2": 21.8, "resistivity_times_mean_free_path_along_worst_axis_1e-16_ohm_m2": 25.0}, "structure": {"cell": {"a": 11.903, "b": 5.786, "c": 7.992, "beta": 126.19}, "sites": [["Ba", "4i", 0.2555, 0, 0.819], ["Pt", "4i", 0.2563, 0, 0.357], ["Pt", "8j", 0.042, 0.2532, 0.3087], ["Sb", "2a", 0, 0, 0], ["P", "2d", 0, 0.5, 0.5]], "relaxed_in": "r²SCAN", "starting_structure": "a calculated one from the Alexandria database"}, "ground_state": {"method": "r²SCAN", "program": "dft", "energy_above_hull_meV_per_atom": 60, "magnetic_order": "none"}, "notes_on_the_results": {"notes": ["The plasma frequency is 3.57 eV at 12° from the normal to the bc plane, 3.54 along b and 3.19 at 12° from c, with a root mean square of 3.44. On their own k-mesh, these sums have 0.36 states per eV and atom at the Fermi level.", "The resistivity times λ is 21.8 × 10⁻¹⁶ Ω m² at 13° from the normal to the bc plane, 22.7 along b and 25.0 at 13° from c, with a harmonic mean of 23.1."]}, "run_times": {"this_property": ["r²SCAN single point with band energies, 3 runs (10 atoms, 200 k-points): from 11 s (bands at 95 k-points) to 18 s (bands at 320 k-points) on 16 vCPUs (AMD EPYC), summing to 47 s.", "BoltzTraP2, band interpolation and Boltzmann transport, 2 runs (10 atoms, 4 bands): 4 s (95 irreducible k-points) and 4 s (280 irreducible k-points) on 4 vCPUs (AMD EPYC).", "Together these used 13 vCPU-minutes."]}}